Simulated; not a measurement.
{"formula": "ZnCr2O4", "space_group": "Fd-3m", "property": "the electronic permittivity and Born charges in a chosen functional, on the same structure", "method": {"name": "the electrons' response, starting from the crystal as relaxed in r²SCAN+U (U = 1 eV on Cr)", "program": "our DFT code", "settings": {"functional": "pbesol"}, "run_in": "PBEsol", "as_run": ["Our DFT code calculated the response to a field by perturbation theory in PBEsol, on the structure from r²SCAN+U, in its magnetic order and averaged over that order's domains."], "by_quantity": ["birefringence: PBEsol, on the structure from r²SCAN+U, of the electrons alone, at long wavelengths; in size", "electronic permittivity: PBEsol, on the structure from r²SCAN+U", "refractive index: PBEsol, on the structure from r²SCAN+U, of the electrons alone, at long wavelengths"], "in_general": "Perturbation theory in the chosen functional, with no U, gives the electrons' response to a uniform field, with local fields and exchange and correlation. The structure and magnetic order stay the ground state's, so a difference between functionals is the electrons' alone. Against about 20 crystals' measurements, the mean permittivity in PBEsol was typically 10% high, in r²SCAN 4% high and in HSE06 2% off, more at narrow gaps. Our DFT code, or in a repeat VASP, gives the permittivity and the Born charges, and our own scripts impose the crystal's symmetry and the charges' sum rule, and take square roots for the indices."}, "values": {"electronic_permittivity_in_PBEsol": 6.35, "refractive_index_in_PBEsol": 2.521, "birefringence_in_PBEsol": 0}, "structure": {"origin_choice": 2, "cell": {"a": 8.33}, "sites": [["Zn", "8a", 0.125, 0.125, 0.125], ["Cr", "16d", 0.5, 0.5, 0.5], ["O", "32e", 0.2611, 0.2611, 0.2611]], "relaxed_in": "r²SCAN+U (U = 1 eV on Cr)", "starting_structure": "a measured one from the Crystallography Open Database"}, "notes_on_the_results": {"notes": ["Our DFT code calculated the response to a field by perturbation theory in PBEsol, on the structure from r²SCAN+U, in its magnetic order and averaged over that order's domains.", "Electronic permittivity ε∞, with the ions held: 6.35. Well below the gap and above the vibrations, the mean gives a refractive index of 2.521.", "Born charges in e, as means over directions: Zn +2.32, Cr +2.92 (principal values +2.27, +2.27 and +4.23), O −2.04."]}, "run_times": {"this_calculation": ["Our DFT code, PBEsol single point (28 atoms, 36 k-points, spin-polarised): 64 s on 4 vCPUs (Intel Xeon).", "Our DFT code, PBEsol DFPT permittivity and Born charges with their ground state (28 atoms, 36 k-points, 144-point k-mesh for the field's response in a reduced basis, spin-polarised): 11 min on 16 vCPUs (Intel Xeon).", "Together these used 3.1 vCPU-hours."]}}